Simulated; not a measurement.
{"formula": "CuGaTeSe", "space_group": "Cc", "property": "surface energy and band edges", "of": {"face": "(0 1 0)", "termination": "Cu, with GaTeSe at 0.14 Å beneath it as cut"}, "method": {"name": "r²SCAN+rVV10 on a slab, with HSE06 for the band edges that are marked so", "program": "dft", "known_error": "In our tests on ten faces, ionisation energies were on average 0.4 eV off in HSE06 and 0.8 in r²SCAN, and up to 1.1 and 1.7 too low (MgO), and seven faces' affinities 0.3 and 0.4 eV off on average, and up to 0.9 and 1.2; the surface energy is untested."}, "notes": ["The cut breaks 4.2 Cu–Se (2.40 Å) and 4.2 Ga–Te (2.61 Å) bonds per nm², for the two new faces together.", "The slab is bare and stoichiometric. A learned potential (PET-OMat) chose its cut and starting positions, from which r²SCAN+rVV10 relaxed it, with its middle held. A reconstruction may have been missed.", "The values leave out spin–orbit coupling.", "The remaining notes are on the crystal's structure and ground state.", "r²SCAN+rVV10 puts Cu's and Ag's filled d levels too high, so such a compound's gap is typically 0.6 to 1.1 eV too narrow, and can close."], "values": {"surface_energy_J_per_m2": 0.53, "ionisation_energy_eV": 4.92, "electron_affinity_eV": 4.25, "ionisation_energy_hse06_eV": 5.37, "electron_affinity_hse06_eV": 4.01, "gap_at_face_eV": 0.67, "tensile_surface_stress_averaged_over_directions_N_per_m": 0.5, "outer_atoms_move_out_from_slab_middle_A": {"Cu": -0.67}}, "structure": {"cell": {"a": 8.189, "b": 8.187, "c": 7.026, "beta": 125.01}, "sites": [["Cu", "4a", 0, 0.138, 0], ["Ga", "4a", 0.0242, 0.3854, 0.4995], ["Te", "4a", 0.1337, 0.1195, 0.7503], ["Se", "4a", 0.1417, 0.3725, 0.2492]], "relaxed_in": "r²SCAN+rVV10", "starting_structure": "a calculated one from the Open Quantum Materials Database", "slab": {"atoms": 40, "thickness_A": 20.5, "surface_cell": {"a": 7.03, "b": 7.1, "gamma": 109.1}}}, "ground_state": {"method": "r²SCAN+rVV10", "program": "dft", "energy_above_hull_meV_per_atom": 14, "magnetic_order": "none"}, "notes_on_the_results": {"notes": ["Another cut of this face gives 0.52 J/m²."]}, "run_times": {"this_property": ["The learned potential PET-OMat, first guess at the structure, which DFT may not use (8 atoms): 10 s on 4 vCPUs (AMD EPYC).", "The learned potential PET-OMat, screening and relaxations of candidate slabs, 3 runs (at most 128 atoms): from 51 s (1 face) to 5.8 min (14 faces) on 16 vCPUs (AMD EPYC), summing to 7.6 min.", "r²SCAN+rVV10 relaxation in a fixed cell, 12 runs (16 k-points, cell with vacuum): from 43 s (24 atoms, 5 steps) to 84 s (40 atoms, 7 steps) on 16 vCPUs (AMD EPYC), summing to 11 min.", "r²SCAN+rVV10 single point, 20 runs (cell with vacuum): from 17 s (24 atoms, 9 k-points) to 55 s (32 atoms, 20 k-points) on 16 vCPUs (AMD EPYC), summing to 12 min.", "r²SCAN+rVV10 single point, 5 runs: from 30 s (8 atoms, 140 k-points) to 60 s (24 atoms, 9 k-points, cell with vacuum) on 4 vCPUs (AMD EPYC), summing to 3.6 min.", "r²SCAN+rVV10 single point with band energies, 6 runs (cell with vacuum): from 61 s (32 atoms, 20 k-points, bands at 29 k-points) to 1.7 min (40 atoms, 16 k-points, bands at 20 k-points) on 16 vCPUs (AMD EPYC), summing to 8.0 min.", "r²SCAN+rVV10 single point with band energies, 2 runs (8 atoms, bands at 1 k-point): 14 s (75 k-points) and 18 s (100 k-points) on 4 vCPUs (AMD EPYC).", "HSE06 single point with band energies (8 atoms, 75 k-points, bands at 2 k-points): 36 s on 16 vCPUs (AMD EPYC).", "HSE06 single point, 6 runs (24 atoms, 9 k-points, cell with vacuum): 8.0 to 16 min each on 16 vCPUs (AMD EPYC), summing to 66 min.", "Together these used 28 vCPU-hours.", "These runs were for 6 cuts of its faces together."]}}